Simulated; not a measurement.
{"formula": "Sr2Pd6CuSi", "space_group": "C2/m", "property": "optical response and colour of a metal", "method": {"name": "r²SCAN", "program": "dft", "known_error": "In our tests on 21 metals, its reflectance near 633 nm missed the measured one by 4 percentage points in the median, but by 19 to 28 in copper, TiN and AuAl₂, and in an earlier test by 38 in VN."}, "notes": ["The spectrum is that of independent particles, without local fields or spin–orbit coupling. The free electrons' damping isn't calculated, but taken as 0.1 eV. The transitions between bands are smeared by 0.1 eV, and their lifetimes, which would smooth peaks and dips, are left out.", "A reflectance is a flat surface's at normal incidence, and the colour is that of its mirror reflection in daylight. They and ε are means over polarisations. The film is free-standing and has that mean ε, and the sunlight is AM1.5G. The sphere is far smaller than the wavelength, and a value for a range is a mean over photon energy.", "The lowest plasmon is taken as the first energy at which ε₁ rises through zero with an ε₂ under 2, or under 5 if that zero is sharp."], "values": {"unscreened_plasma_energy_of_free_electrons_eV": 3.74, "least_unscreened_plasma_energy_over_polarisations_eV": 3.45, "polarisation_of_plasmon_and_onset": "in the direction in which the crystal conducts best", "lowest_plasmon_eV": null, "interband_onset_eV": null, "reflectance_percent": {"450 nm": 54, "550 nm": 54, "633 nm": 54, "650 nm": 54}, "permittivity_at_633_nm": {"ε1": 0.22, "ε2": 20}, "interband_ε2": {"0.5 eV": 37, "0.75 eV": 17, "1 eV": 16, "1.25 eV": 20, "1.5 eV": 19, "2 eV": 20, "3 eV": 10, "5 eV": 4.0}, "colour_CIELAB": {"L*": 78, "a*": 0, "b*": 0, "C*": 0}, "sunlight_absorbed_by_an_opaque_piece_percent": 46, "daylight_through_a_10_nm_film_percent": 25, "width_of_hyperbolic_range_eV": 0.0, "absorption_of_a_small_sphere_in_water_um2_per_um3": {"400 to 700 nm": 18, "700 to 1350 nm": 6.1}, "mean_interband_ε2_from_800_to_2500_nm": 20}, "structure": {"cell": {"a": 11.66, "b": 5.576, "c": 8.019, "beta": 130.14}, "sites": [["Sr", "4i", 0.2653, 0, 0.8046], ["Pd", "4i", 0.2511, 0, 0.3847], ["Pd", "8j", 0.009, 0.2458, 0.2747], ["Cu", "2a", 0, 0, 0], ["Si", "2d", 0, 0.5, 0.5]], "relaxed_in": "r²SCAN", "starting_structure": "a calculated one from the Alexandria database"}, "ground_state": {"method": "r²SCAN", "program": "dft", "energy_above_hull_meV_per_atom": 102, "magnetic_order": "none"}, "notes_on_the_results": {"notes": ["The free electrons' plasma energy is 3.74 eV (3.9 along c, 3.8 along b and 3.4 perpendicular to the bc plane). The plasmon is given for light polarised in the direction in which the crystal conducts best. That polarisation's ε₁ first rises through zero at 0.99 eV, but with an ε₂ of 20 that is too damped to count as a plasmon. That polarisation has no plasmon up to 24 eV.", "Up to 8 eV, the mean ε₂ of the transitions between bands has a local peak of 22 at 1.8 eV. For light polarised in the direction in which the crystal conducts best, the ε₂ of the transitions between bands is already over 1 at 0.3 eV, the lowest energy that is looked at, so no onset is given.", "At 633 nm, by axis, ε is −2.2 + 22i nearly perpendicular to the bc plane, 1.2 + 21i at 4° from c and 1.7 + 18i along b. Depending on the polarisation, the reflectance runs from 51 to 57%, a contrast of 7 points by the unrounded values.", "The absorption of a small sphere of it in water has no strong, clear peak between 0.5 and 5 eV, but rises to 97 μm² per μm³ by 5 eV. The sphere's plasmon needs ε₁ near −3.5 and a small ε₂.", "From 6.07 eV to 7.78 eV, ε₁ is negative for one polarisation and positive for another, and that is the widest of several such stretches. But to count as hyperbolic it has to be larger in size than ε₂ in both, and no such range is 0.05 eV wide. Within that stretch it comes nearest at 7.08 eV, where ε is −0.37 + 2.9i at 14° from c and 0.57 + 2.6i at 54° from a."]}, "run_times": {"this_property": ["r²SCAN single point with independent-particle optics (10 atoms, 320 k-points, 160-point k-mesh for the optics, 175 bands, k·p interpolation between the k-points): 35 s on 16 vCPUs (AMD EPYC)."]}}